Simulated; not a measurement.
{"formula": "AgTaO(SeO3)2", "space_group": "Cmcm", "property": "shifts of the vibrations at Γ with pressure", "method": {"name": "harmonic modes at Γ, from force constants by displacements in r²SCAN+rVV10, in cells with 2% less and more volume, with the shape and atoms relaxed", "program": "The DFT code, with our own scripts for the modes and their slopes", "known_error": "In our tests on 14 insulators without moments, half of 62 measured slopes, all under 10 cm⁻¹ per GPa, were met within 0.4, and nine in ten within 1.1."}, "notes": ["A Grüneisen parameter is −d ln ν/d ln V, and a slope is that times the frequency over the bulk modulus, both at zero pressure and 0 K.", "Under 50 cm⁻¹ neither a Grüneisen parameter nor a slope counts as a value, since a small error in the forces can change them much.", "In our tests, two codes' Grüneisen parameters differed by up to 0.15 for lines above 170 cm⁻¹, and mostly by up to 0.4 for those from 90 to 150, and none under 90 was compared. For a line near 90 cm⁻¹ that pressure softens fast, they were −5.9 and −4.4.", "Polar modes are taken at their transverse frequencies.", "Wavevectors q are in the reciprocal axes of the conventional cell.", "The values leave out spin–orbit coupling.", "The remaining notes are on the crystal's structure and ground state.", "r²SCAN+rVV10 puts Cu's and Ag's filled d levels too high, so such a compound's gap is typically 0.8 to 1.5 eV too narrow, and can close.", "With spin–orbit coupling a gap in r²SCAN+rVV10 is usually too narrow, so it needn't be nearer the real one than the gap without."], "caution": "Some of these results are doubtful; see the notes after them.", "structure": {"cell": {"a": 10.675, "b": 7.766, "c": 7.28}, "sites": [["Ag", "4a", 0, 0, 0], ["Ta", "4b", 0, 0.5, 0], ["Se", "8g", 0.2128, 0.2368, 0.25], ["O", "4c", 0, 0.5838, 0.25], ["O", "8g", 0.1469, 0.0425, 0.25], ["O", "16h", 0.1317, 0.3291, 0.0656]], "relaxed_in": "r²SCAN+rVV10", "starting_structure": "a measured one from the Crystallography Open Database"}, "values": {"highest_mode_slope_cm-1_per_GPa": 3.8, "highest_mode_gruneisen_parameter": 0.19, "least_gruneisen_parameter_of_modes_from_50_cm-1": -0.2, "modes": [{"frequency_cm-1": 29, "symmetry": "B1u", "allowed_in": "infrared", "gruneisen_parameter": null, "slope_cm-1_per_GPa": null, "kinetic_energy_and_motion": "Ag 71%, Ta 27%"}, {"frequency_cm-1": 48, "symmetry": "B2g", "allowed_in": "Raman", "gruneisen_parameter": null, "slope_cm-1_per_GPa": null, "kinetic_energy_and_motion": "O 94%; turns SeO₃ groups"}, {"frequency_cm-1": 49, "symmetry": "B2u", "allowed_in": "infrared", "gruneisen_parameter": null, "slope_cm-1_per_GPa": null, "kinetic_energy_and_motion": "Ag 82%"}, {"frequency_cm-1": 57, "symmetry": "B1u", "allowed_in": "infrared", "gruneisen_parameter": 2.7, "slope_cm-1_per_GPa": 3.2, "kinetic_energy_and_motion": "Ta 44%, Ag 41%"}, {"frequency_cm-1": 58, "symmetry": "B3u", "allowed_in": "infrared", "gruneisen_parameter": 2.6, "slope_cm-1_per_GPa": 3.2, "kinetic_energy_and_motion": "Ag 52%, Ta 23%"}, {"frequency_cm-1": 61, "symmetry": "Au", "allowed_in": "neither Raman nor infrared", "gruneisen_parameter": 1.1, "slope_cm-1_per_GPa": 1.4, "kinetic_energy_and_motion": "Ag 62%, Se 21%"}, {"frequency_cm-1": 74, "symmetry": "B1g", "allowed_in": "Raman", "gruneisen_parameter": 3.8, "slope_cm-1_per_GPa": 6.0, "kinetic_energy_and_motion": "O 53%, Se 47%; shifts SeO₃ groups"}, {"frequency_cm-1": 77, "symmetry": "Au", "allowed_in": "neither Raman nor infrared", "gruneisen_parameter": 2.0, "slope_cm-1_per_GPa": 3.2, "kinetic_energy_and_motion": "Ta 36%, Ag 25%, O 20%"}, {"frequency_cm-1": 79, "symmetry": "B2u", "allowed_in": "infrared", "gruneisen_parameter": 0.4, "slope_cm-1_per_GPa": 0.6, "kinetic_energy_and_motion": "Ag 56%, Se 23%"}, {"frequency_cm-1": 99, "symmetry": "B1u", "allowed_in": "infrared", "gruneisen_parameter": 1.0, "slope_cm-1_per_GPa": 2.1, "kinetic_energy_and_motion": "Ag 56%, Se 18%, Ta 17%"}, {"frequency_cm-1": 117, "symmetry": "B1g", "allowed_in": "Raman", "gruneisen_parameter": 3.5, "slope_cm-1_per_GPa": 8.8, "kinetic_energy_and_motion": "O 87%; turns SeO₃ groups"}, {"frequency_cm-1": 130, "symmetry": "B1u", "allowed_in": "infrared", "gruneisen_parameter": 1.6, "slope_cm-1_per_GPa": 4.3, "kinetic_energy_and_motion": "Ta 58%, O 38%"}, {"frequency_cm-1": 131, "symmetry": "Ag", "allowed_in": "Raman", "gruneisen_parameter": 0.3, "slope_cm-1_per_GPa": 0.8, "kinetic_energy_and_motion": "Se 80%, O 20%; shifts SeO₃ groups"}, {"frequency_cm-1": 137, "symmetry": "B3u", "allowed_in": "infrared", "gruneisen_parameter": 2.0, "slope_cm-1_per_GPa": 6.0, "kinetic_energy_and_motion": "O 46%, Se 37%, Ag 16%; shifts SeO₃ groups"}, {"frequency_cm-1": 139, "symmetry": "B2u", "allowed_in": "infrared", "gruneisen_parameter": 0.3, "slope_cm-1_per_GPa": 0.9, "kinetic_energy_and_motion": "Se 33%, Ag 30%, O 22%"}, {"frequency_cm-1": 143, "symmetry": "Au", "allowed_in": "neither Raman nor infrared", "gruneisen_parameter": 0.3, "slope_cm-1_per_GPa": 0.9, "kinetic_energy_and_motion": "O 44%, Ta 26%, Se 25%"}, {"frequency_cm-1": 167, "symmetry": "Au", "allowed_in": "neither Raman nor infrared", "gruneisen_parameter": 0.6, "slope_cm-1_per_GPa": 2.0, "kinetic_energy_and_motion": "O 80%; turns SeO₃ groups"}, {"frequency_cm-1": 170, "symmetry": "B2u", "allowed_in": "infrared", "gruneisen_parameter": 0.07, "slope_cm-1_per_GPa": 0.3, "kinetic_energy_and_motion": "Ta 48%, O 34%, Se 18%"}, {"frequency_cm-1": 173, "symmetry": "B3u", "allowed_in": "infrared", "gruneisen_parameter": 1.86, "slope_cm-1_per_GPa": 6.8, "kinetic_energy_and_motion": "O 82%; turns SeO₃ groups"}, {"frequency_cm-1": 179, "symmetry": "B3g", "allowed_in": "Raman", "gruneisen_parameter": 0.91, "slope_cm-1_per_GPa": 3.4, "kinetic_energy_and_motion": "Se 63%, O 37%; shifts SeO₃ groups"}, {"frequency_cm-1": 180, "symmetry": "B2g", "allowed_in": "Raman", "gruneisen_parameter": 0.92, "slope_cm-1_per_GPa": 3.5, "kinetic_energy_and_motion": "Se 56%, O 44%; shifts SeO₃ groups"}, {"frequency_cm-1": 199, "symmetry": "B1u", "allowed_in": "infrared", "gruneisen_parameter": 0.93, "slope_cm-1_per_GPa": 3.9, "kinetic_energy_and_motion": "O 80%; turns SeO₃ groups"}, {"frequency_cm-1": 211, "symmetry": "B3u", "allowed_in": "infrared", "gruneisen_parameter": 0.35, "slope_cm-1_per_GPa": 1.6, "kinetic_energy_and_motion": "O 72%, Se 23%"}, {"frequency_cm-1": 213, "symmetry": "Ag", "allowed_in": "Raman", "gruneisen_parameter": 0.78, "slope_cm-1_per_GPa": 3.5, "kinetic_energy_and_motion": "Se 51%, O 49%; shifts SeO₃ groups"}, {"frequency_cm-1": 214, "symmetry": "B1g", "allowed_in": "Raman", "gruneisen_parameter": 1.1, "slope_cm-1_per_GPa": 5.0, "kinetic_energy_and_motion": "Se 67%, O 33%"}, {"frequency_cm-1": 216, "symmetry": "B2u", "allowed_in": "infrared", "gruneisen_parameter": 0.56, "slope_cm-1_per_GPa": 2.5, "kinetic_energy_and_motion": "O 77%; turns SeO₃ groups"}, {"frequency_cm-1": 230, "symmetry": "Ag", "allowed_in": "Raman", "gruneisen_parameter": 0.26, "slope_cm-1_per_GPa": 1.3, "kinetic_energy_and_motion": "O 68%, Se 32%; turns SeO₃ groups"}, {"frequency_cm-1": 255, "symmetry": "B3g", "allowed_in": "Raman", "gruneisen_parameter": 0.66, "slope_cm-1_per_GPa": 3.6, "kinetic_energy_and_motion": "O 100%; turns SeO₃ groups"}, {"frequency_cm-1": 273, "symmetry": "B1g", "allowed_in": "Raman", "gruneisen_parameter": 0.44, "slope_cm-1_per_GPa": 2.6, "kinetic_energy_and_motion": "O 82%, Se 18%"}, {"frequency_cm-1": 276, "symmetry": "B3u", "allowed_in": "infrared", "gruneisen_parameter": 0.42, "slope_cm-1_per_GPa": 2.5, "kinetic_energy_and_motion": "O 38%, Ta 36%, Se 26%"}, {"frequency_cm-1": 279, "symmetry": "B2g", "allowed_in": "Raman", "gruneisen_parameter": 0.68, "slope_cm-1_per_GPa": 4.0, "kinetic_energy_and_motion": "O 100%"}, {"frequency_cm-1": 280, "symmetry": "B2u", "allowed_in": "infrared", "gruneisen_parameter": 0.53, "slope_cm-1_per_GPa": 3.2, "kinetic_energy_and_motion": "Ta 42%, Se 35%, O 22%"}, {"frequency_cm-1": 301, "symmetry": "Au", "allowed_in": "neither Raman nor infrared", "gruneisen_parameter": 0.52, "slope_cm-1_per_GPa": 3.3, "kinetic_energy_and_motion": "O 86%; turns SeO₃ groups"}, {"frequency_cm-1": 320, "symmetry": "B1u", "allowed_in": "infrared", "gruneisen_parameter": 0.16, "slope_cm-1_per_GPa": 1.1, "kinetic_energy_and_motion": "O 84%; turns SeO₃ groups"}, {"frequency_cm-1": 360, "symmetry": "B3g", "allowed_in": "Raman", "gruneisen_parameter": 0.41, "slope_cm-1_per_GPa": 3.1, "kinetic_energy_and_motion": "O 97%; turns SeO₃ groups"}, {"frequency_cm-1": 362, "symmetry": "Ag", "allowed_in": "Raman", "gruneisen_parameter": 0.6, "slope_cm-1_per_GPa": 4.6, "kinetic_energy_and_motion": "O 94%"}, {"frequency_cm-1": 362, "symmetry": "B3u", "allowed_in": "infrared", "gruneisen_parameter": 0.12, "slope_cm-1_per_GPa": 1.0, "kinetic_energy_and_motion": "O 91%; bends SeO₃ groups"}, {"frequency_cm-1": 368, "symmetry": "B1g", "allowed_in": "Raman", "gruneisen_parameter": 0.18, "slope_cm-1_per_GPa": 1.4, "kinetic_energy_and_motion": "O 68%, Se 32%; bends SeO₃ groups"}, {"frequency_cm-1": 381, "symmetry": "B1u", "allowed_in": "infrared", "gruneisen_parameter": 0.08, "slope_cm-1_per_GPa": 0.7, "kinetic_energy_and_motion": "O 69%, Se 24%; bends SeO₃ groups"}, {"frequency_cm-1": 384, "symmetry": "B2u", "allowed_in": "infrared", "gruneisen_parameter": -0.01, "slope_cm-1_per_GPa": -0.1, "kinetic_energy_and_motion": "O 75%, Ta 24%; bends SeO₃ groups"}, {"frequency_cm-1": 387, "symmetry": "Au", "allowed_in": "neither Raman nor infrared", "gruneisen_parameter": 0.08, "slope_cm-1_per_GPa": 0.7, "kinetic_energy_and_motion": "O 70%, Se 24%; bends SeO₃ groups"}, {"frequency_cm-1": 393, "symmetry": "B2g", "allowed_in": "Raman", "gruneisen_parameter": 0.26, "slope_cm-1_per_GPa": 2.2, "kinetic_energy_and_motion": "O 68%, Se 32%"}, {"frequency_cm-1": 393, "symmetry": "B3u", "allowed_in": "infrared", "gruneisen_parameter": 0.31, "slope_cm-1_per_GPa": 2.6, "kinetic_energy_and_motion": "O 66%, Se 30%; bends SeO₃ groups"}, {"frequency_cm-1": 416, "symmetry": "B2u", "allowed_in": "infrared", "gruneisen_parameter": 0.32, "slope_cm-1_per_GPa": 2.8, "kinetic_energy_and_motion": "O 75%; bends SeO₃ groups"}, {"frequency_cm-1": 419, "symmetry": "B3g", "allowed_in": "Raman", "gruneisen_parameter": 0.26, "slope_cm-1_per_GPa": 2.3, "kinetic_energy_and_motion": "O 74%, Se 26%; bends SeO₃ groups"}, {"frequency_cm-1": 429, "symmetry": "Ag", "allowed_in": "Raman", "gruneisen_parameter": 0.37, "slope_cm-1_per_GPa": 3.4, "kinetic_energy_and_motion": "O 89%; bends SeO₃ groups"}, {"frequency_cm-1": 429, "symmetry": "B1g", "allowed_in": "Raman", "gruneisen_parameter": 0.38, "slope_cm-1_per_GPa": 3.4, "kinetic_energy_and_motion": "O 100%; bends SeO₃ groups"}, {"frequency_cm-1": 438, "symmetry": "B2u", "allowed_in": "infrared", "gruneisen_parameter": 0.25, "slope_cm-1_per_GPa": 2.4, "kinetic_energy_and_motion": "O 80%"}, {"frequency_cm-1": 481, "symmetry": "Ag", "allowed_in": "Raman", "gruneisen_parameter": 0.26, "slope_cm-1_per_GPa": 2.7, "kinetic_energy_and_motion": "O 99%"}, {"frequency_cm-1": 483, "symmetry": "B1u", "allowed_in": "infrared", "gruneisen_parameter": 0.57, "slope_cm-1_per_GPa": 5.9, "kinetic_energy_and_motion": "O 98%; stretches Ta–O"}, {"frequency_cm-1": 574, "symmetry": "Au", "allowed_in": "neither Raman nor infrared", "gruneisen_parameter": 0.34, "slope_cm-1_per_GPa": 4.2, "kinetic_energy_and_motion": "O 92%; stretches Se–O antisymmetrically"}, {"frequency_cm-1": 586, "symmetry": "B1u", "allowed_in": "infrared", "gruneisen_parameter": 0.43, "slope_cm-1_per_GPa": 5.3, "kinetic_energy_and_motion": "O 93%; stretches Se–O antisymmetrically"}, {"frequency_cm-1": 635, "symmetry": "B2g", "allowed_in": "Raman", "gruneisen_parameter": 0.57, "slope_cm-1_per_GPa": 7.6, "kinetic_energy_and_motion": "O 94%; stretches Se–O antisymmetrically"}, {"frequency_cm-1": 683, "symmetry": "B3g", "allowed_in": "Raman", "gruneisen_parameter": 0.42, "slope_cm-1_per_GPa": 6.1, "kinetic_energy_and_motion": "O 95%; stretches Se–O antisymmetrically"}, {"frequency_cm-1": 686, "symmetry": "B1g", "allowed_in": "Raman", "gruneisen_parameter": 0.18, "slope_cm-1_per_GPa": 2.6, "kinetic_energy_and_motion": "O 87%; stretches Se–O antisymmetrically"}, {"frequency_cm-1": 686, "symmetry": "B3u", "allowed_in": "infrared", "gruneisen_parameter": 0.13, "slope_cm-1_per_GPa": 1.9, "kinetic_energy_and_motion": "O 86%; stretches Se–O"}, {"frequency_cm-1": 699, "symmetry": "B2u", "allowed_in": "infrared", "gruneisen_parameter": 0.1, "slope_cm-1_per_GPa": 1.4, "kinetic_energy_and_motion": "O 86%; stretches Se–O antisymmetrically"}, {"frequency_cm-1": 796, "symmetry": "Ag", "allowed_in": "Raman", "gruneisen_parameter": -0.2, "slope_cm-1_per_GPa": -3.4, "kinetic_energy_and_motion": "O 85%, Se 15%; stretches Se–O antisymmetrically"}, {"frequency_cm-1": 828, "symmetry": "B2u", "allowed_in": "infrared", "gruneisen_parameter": -0.06, "slope_cm-1_per_GPa": -1.0, "kinetic_energy_and_motion": "O 89%; stretches Se–O"}, {"frequency_cm-1": 851, "symmetry": "B3u", "allowed_in": "infrared", "gruneisen_parameter": 0.08, "slope_cm-1_per_GPa": 1.4, "kinetic_energy_and_motion": "O 88%; stretches Se–O"}, {"frequency_cm-1": 862, "symmetry": "B1g", "allowed_in": "Raman", "gruneisen_parameter": 0.1, "slope_cm-1_per_GPa": 1.9, "kinetic_energy_and_motion": "O 90%; stretches Se–O"}, {"frequency_cm-1": 879, "symmetry": "Ag", "allowed_in": "Raman", "gruneisen_parameter": 0.15, "slope_cm-1_per_GPa": 2.9, "kinetic_energy_and_motion": "O 96%; stretches Se–O symmetrically"}, {"frequency_cm-1": 947, "symmetry": "B3g", "allowed_in": "Raman", "gruneisen_parameter": 0.19, "slope_cm-1_per_GPa": 3.8, "kinetic_energy_and_motion": "O 98%; stretches Ta–O"}], "bulk_modulus_GPa": 47, "percent_change_of_axes_for_1_percent_of_volume": {"a": 0.45, "b": 0.44, "c": 0.12}}, "ground_state": {"method": "r²SCAN+rVV10", "program": "dft", "energy_above_hull_meV_per_atom": 0, "magnetic_order": "none"}, "notes_on_the_results": {"notes": ["Its harmonic spectrum, by frozen waves, leaves it unsettled whether any mode is imaginary. The lowest came out at 11i cm⁻¹ at q = (0, 2/3, 0)."]}, "run_times": {"this_property": ["r²SCAN+rVV10 relaxation in a fixed cell, 8 runs (22 atoms, 128 k-points): from 10 s (1 step) to 29 s (5 steps) on 16 vCPUs (AMD EPYC), summing to 2.6 min.", "r²SCAN+rVV10 finite-difference Γ-point phonons with their ground state, 2 runs (22 atoms, 48 k-points): 2.0 to 2.1 min each on 16 vCPUs (AMD EPYC).", "r²SCAN+rVV10 finite-difference Γ-point phonons with their ground state (22 atoms, 48 k-points): 2.1 min on 16 vCPUs (AMD EPYC).", "Together these used 2.3 vCPU-hours."]}}